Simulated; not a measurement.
{"formula": "Si3Cl8", "space_group": "F-43c", "property": "spin–orbit splittings at the band edges", "method": {"name": "r²SCAN with spin–orbit coupling", "program": "dft", "known_error": "In our tests on 11 semiconductors with no atom heavier than tellurium, r²SCAN's split-off energies were typically 5% under the measured ones (in Carrier and Wei, arXiv:cond-mat/0403409), while its gaps are usually too narrow, and its spin splittings have had only one test against measurement (Sakano et al., arXiv:1205.3005)."}, "notes": ["The bands, and so the gap, were made self-consistent with spin–orbit coupling, with no atom moved.", "The remaining notes are on the crystal's structure and ground state.", "In a crystal of molecules, the gap in r²SCAN+rVV10 was typically 35 to 45% narrower than by G₀W₀ in our tests."], "structure": {"cell": {"a": 16.966}, "sites": [["Si", "8a", 0, 0, 0], ["Si", "8b", 0.25, 0.25, 0.25], ["Si", "32e", 0.0796, 0.0796, 0.0796], ["Cl", "32e", 0.3187, 0.3187, 0.3187], ["Cl", "96h", 0.0175, 0.1173, 0.1751]], "relaxed_in": "r²SCAN+rVV10", "starting_structure": "a measured one from the Crystallography Open Database"}, "values": {"r²SCAN_gap_without_the_coupling_eV": 5.18, "r²SCAN_gap_with_the_coupling_eV": 5.17, "valence_top_at": "X", "conduction_bottom_at": "X", "valence_spin_splitting_meV": 0, "valence_spin_splitting_coefficient_α_eV_Å": "under 0.05", "conduction_spin_splitting_meV": 0, "conduction_spin_splitting_coefficient_α_eV_Å": "under 0.05"}, "ground_state": {"method": "r²SCAN+rVV10", "program": "dft", "energy_above_hull_meV_per_atom": 23, "magnetic_order": "none"}, "notes_on_the_results": {"notes": ["Without the coupling, neither edge is a threefold level that lies clear of the other bands, so no split-off energy is given.", "Spins at the valence edge: the band's two branches lie within 1 meV of each other. Near X they have no splitting that is linear in k, or one with a coefficient under 0.05 eV Å. The fit gives about 0.022, which is too small to be resolved here.", "Spins at the conduction edge: the band's two branches lie within 1 meV of each other. Near X they have no splitting that is linear in k, or one with a coefficient under 0.05 eV Å.", "The remaining notes are on the crystal's structure and ground state.", "Its volume ends 6% smaller than in the measured structure from which it began. The calculation leaves out thermal and zero-point expansion."]}, "run_times": {"this_property": ["r²SCAN single point (44 atoms, 2×2×2 k-mesh): 21 s on 4 vCPUs (Intel Xeon).", "r²SCAN single point (44 atoms, 4×4×4 k-mesh): 23 s on 16 vCPUs (Intel Xeon).", "r²SCAN single point with band energies, 2 runs (44 atoms, 2×2×2 k-mesh): 8 s (bands at 3 k-points) and 22 s (bands at 8 k-points) on 16 vCPUs.", "r²SCAN+SOC single point with band energies (44 atoms, 2×2×2 k-mesh, with a search for the band edges over many further k-points): 2.8 min on 16 vCPUs (Intel Xeon).", "Together these used 60 vCPU-minutes."]}}